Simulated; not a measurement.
{"formula": "BaAl4O7", "space_group": "Pmn2_1", "property": "surface energy and band edges", "of": {"face": "(1 1 0)", "termination": "O, with Ba at 0.18 Å beneath it as cut"}, "method": {"name": "r²SCAN on a slab", "program": "dft"}, "notes": ["The slab is bare and stoichiometric. A learned potential (PET-OMat) chose its cut and starting positions, from which r²SCAN relaxed it, with its middle held.", "The remaining notes are on the crystal's structure and ground state.", "The gap in r²SCAN is typically 20 to 30% too narrow, by our tests."], "caution": "Some of these results are doubtful; see the notes after them.", "structure": {"cell": {"a": 12.823, "b": 5.151, "c": 4.902}, "sites": [["Ba", "2a", 0, 0.1774, 0], ["Al", "4b", 0.1188, 0.6794, 0.4802], ["Al", "4b", 0.2495, 0.1781, 0.4708], ["O", "2a", 0, 0.7966, 0.3668], ["O", "4b", 0.1324, 0.735, 0.8288], ["O", "4b", 0.1365, 0.3515, 0.4076], ["O", "4b", 0.2232, 0.8641, 0.3259]], "relaxed_in": "r²SCAN", "starting_structure": "a calculated one from the Alexandria database", "slab": {"atoms": 120, "thickness_A": 23.9, "surface_cell": {"a": 4.9, "b": 13.82, "gamma": 90.0}}}, "values": {"surface_energy_J_per_m2": null, "ionisation_energy_eV": null, "electron_affinity_eV": null}, "ground_state": {"method": "r²SCAN", "program": "dft", "energy_above_hull_meV_per_atom": 38, "magnetic_order": "none"}, "notes_on_the_results": {"notes": ["More than 3.5 Å below the face, neighbouring atoms move 0.5 Å against each other as the slab relaxes, so it may no longer be a piece of this crystal. So its figures are unreliable, and none is given as a value.", "The cut breaks 5.9 Al–O (1.74 to 1.80 Å) and 3.0 Ba–O (2.80 Å) bonds per nm², besides 8.9 Ba–O (3.44 to 3.51 Å) contacts, for the two new faces together.", "The remaining notes are on the crystal's structure and ground state.", "Another structure of this formula, one built by analogy with a form of SrAl₄O₇, in space group C2/c, lies 21 meV per atom below the crystal."], "on_the_method": {"known_error": "None applies, since it gives no value."}}, "run_times": {"this_property": ["The learned potential PET-OMat, first guess at the structure, which DFT may not use (24 atoms): 15 s on 4 vCPUs (AMD EPYC).", "The learned potential PET-OMat, screening and relaxations of candidate slabs, 4 runs (at most 128 atoms): from 1.9 min (1 face) to 17 min (13 faces) on 16 vCPUs (AMD EPYC), summing to 28 min.", "r²SCAN single point, 14 runs: from 11 s (24 atoms, 20 k-points, cell with vacuum) to 3.3 min (120 atoms, 40 k-points, cell with vacuum) on 16 vCPUs (AMD EPYC), summing to 11 min.", "r²SCAN single point, 8 runs: from 12 s (24 atoms, 9 k-points, cell with vacuum) to 33 s (48 atoms, 24 k-points) on 4 vCPUs (AMD EPYC), summing to 3.1 min.", "r²SCAN relaxation in a fixed cell, 10 runs (cell with vacuum): from 13 s (24 atoms, 16 k-points, 5 steps) to 97 s (120 atoms, 8 k-points, 8 steps) on 16 vCPUs (AMD EPYC), summing to 8.1 min.", "r²SCAN single point with band energies, 5 runs (cell with vacuum): from 48 s (72 atoms, 10 k-points, bands at 18 k-points) to 2.2 min (120 atoms, 10 k-points, bands at 18 k-points) on 16 vCPUs (AMD EPYC), summing to 6.6 min.", "r²SCAN single point with band energies, 2 runs (24 atoms, bands at 1 k-point): 12 s (18 k-points) and 16 s (30 k-points) on 4 vCPUs (AMD EPYC).", "HSE06 single point, 4 runs: from 12 s (24 atoms, 18 k-points) to 69 s (48 atoms, 6 k-points, cell with vacuum) on 16 vCPUs (AMD EPYC), summing to 2.4 min.", "Together these used 15 vCPU-hours.", "These runs were for 6 cuts of its faces together."]}}